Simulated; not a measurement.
{"formula": "Mg3Cu4P4", "space_group": "Immm", "property": "Bader charges", "method": {"name": "r²SCAN, with Bader's analysis of the density", "program": "our DFT code", "known_error": "In our tests on over 100 crystals, our DFT code's and VASP's mean charges of an element differed by 0.01 e in the median, and by about 0.3 e at most, in perchlorates, where our DFT code's match a calculation with all the electrons."}, "notes": ["Sites are numbered by element in the order of the structure's list, and are given only where an element's atoms differ by 0.05 e or more.", "A Bader charge is not an oxidation state: in a salt it's usually smaller, and in an alloy it also counts how the atoms share the space.", "Our own script averages the atoms' charges, and gives any maximum of the density on a bond between two like atoms of a non-metal or metalloid to those atoms.", "Electrons between the atoms, as in an electride, count as an atom's unless the density has a maximum there."], "structure": {"cell": {"a": 3.846, "b": 6.632, "c": 12.56}, "sites": [["Mg", "2a", 0, 0, 0], ["Mg", "4j", 0.5, 0, 0.3767], ["Cu", "8l", 0, 0.2942, 0.3237], ["P", "4h", 0, 0.1901, 0.5], ["P", "4i", 0, 0, 0.2149]], "relaxed_in": "r²SCAN", "starting_structure": "a calculated one from the Alexandria database"}, "values": {"mean_charges_e": {"Mg": 1.67, "Cu": 0.1, "P": -1.35}, "charges_of_unlike_sites_e": {"P1": -1.46, "P2": -1.25}, "mean_basin_volumes_Å3": {"Mg": 5.8, "Cu": 12.8, "P": 22.9}}, "ground_state": {"method": "r²SCAN", "program": "our DFT code", "energy_above_hull_meV_per_atom": 91, "magnetic_order": "none"}, "run_times": {"this_property": ["Our DFT code, r²SCAN single point with Bader charges (11 atoms, 648 k-points): 12 s on 16 vCPUs (AMD EPYC)."]}}